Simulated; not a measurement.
{"series": "Capture at the levels of Sc_Ga–Ga_i in wurtzite GaN", "what_changes": "the charge", "about": "These values are gathered from the members' own records, and the series may have further members that aren't given here. A pair of members is compared in the methods that have both. The methods disagree on it if two put it in opposite orders, each by more than any stated margin, and it's otherwise too close to tell if one is within that margin. Signs are counted likewise. A percentage is null where the mean size is within the margin. Agreement between methods doesn't show that they're right.", "quantities": [{"quantity": "the level above the valence band, in eV", "methods_and_checks": ["DFT, in supercells of 120 to 224 sites, with the screened hybrid HSE06, r²SCAN with 1/ε∞ of exact exchange (DD-r²SCAN), the middle-range hybrid HISS and plain r²SCAN. Each has its own band edges and its own curves, along the line between the two charges' minima. A small v is a vacancy. HSE06's levels passed their lab check, missing 55 measured ones, mostly in Si, Ge and GaN, by 0.13 eV on average (10% of the gap), while HISS's and r²SCAN's failed it. HSE06's differences within a host missed by 0.14 eV, nearly their own mean size, its only three in oxides were about 0.4 eV too shallow, and no gate oxide or silicon nitride was checked."], "members": [{"member": "(+3/+2)", "note": "+2 is never the stable charge if another defect of the same atoms counts at +3 and +1. Its own record has further notes. In Sc_Ga–Ga_i(+3), Sc has left its site. In Sc_Ga–Ga_i(+2), Sc has left its site.", "HSE06": 2.65, "DD-r²SCAN": 2.82, "HISS": 3.02, "r²SCAN": 2.02}, {"member": "(+2/+1)", "note": "+2 is never the stable charge if another defect of the same atoms counts at +3 and +1. Its own record has further notes. In Sc_Ga–Ga_i(+2), Sc has left its site. In Sc_Ga–Ga_i(+1), Sc has left its site.", "HSE06": 2.39, "DD-r²SCAN": 2.67, "HISS": 2.88, "r²SCAN": 1.78}, {"member": "(0/-1)", "note": "0 is never the stable charge.", "HSE06": 2.79, "DD-r²SCAN": 3.04, "HISS": 3.21, "r²SCAN": 2.24}], "agreement": {"margin": 0.03, "all methods": {"on_each_member's_sign": {"disagree": 0}, "on_each_pair's_order": {"disagree": 0}}, "DD-r²SCAN against HSE06": {"on_each_member's_sign": {"disagree": 0}, "on_each_pair's_order": {"disagree": 0}, "mean_difference": 0.233, "mean_absolute_difference_as_percent_of_the_mean_size": 8.9, "mean_absolute_difference_in_changes_between_members_as_percent_of_their_mean_size": 27.5}, "HISS against HSE06": {"on_each_member's_sign": {"disagree": 0}, "on_each_pair's_order": {"disagree": 0}, "mean_difference": 0.427, "mean_absolute_difference_as_percent_of_the_mean_size": 16.3, "mean_absolute_difference_in_changes_between_members_as_percent_of_their_mean_size": 30.0}, "r²SCAN against HSE06": {"on_each_member's_sign": {"disagree": 0}, "on_each_pair's_order": {"disagree": 0}, "mean_difference": -0.597, "mean_absolute_difference_as_percent_of_the_mean_size": 22.9, "mean_absolute_difference_in_changes_between_members_as_percent_of_their_mean_size": 20.0}}}, {"quantity": "the mean of the two charges' relaxation energies, in eV", "methods_and_checks": ["DFT, in supercells of 120 to 224 sites, with the screened hybrid HSE06, r²SCAN with 1/ε∞ of exact exchange (DD-r²SCAN), the middle-range hybrid HISS and plain r²SCAN. Each has its own band edges and its own curves, along the line between the two charges' minima. A small v is a vacancy. These missed their lab check: 20 in HSE06, mostly in GaN, were too large by 0.17 eV on average (53% of their mean), as an offset and not a factor, though changes within a host were good to 28%."], "members": [{"member": "(+3/+2)", "note": "+2 is never the stable charge if another defect of the same atoms counts at +3 and +1. Its own record has further notes. In Sc_Ga–Ga_i(+3), Sc has left its site. In Sc_Ga–Ga_i(+2), Sc has left its site. HSE06's, DD-r²SCAN's and r²SCAN's rest on an extended curve.", "DD-r²SCAN": 0.9, "HISS": 0.9, "r²SCAN": 0.79}, {"member": "(+2/+1)", "note": "+2 is never the stable charge if another defect of the same atoms counts at +3 and +1. Its own record has further notes. In Sc_Ga–Ga_i(+2), Sc has left its site. In Sc_Ga–Ga_i(+1), Sc has left its site. HSE06's, DD-r²SCAN's and r²SCAN's rest on an extended curve.", "HSE06": 1.37, "DD-r²SCAN": 1.45, "HISS": 1.67, "r²SCAN": 1.17}, {"member": "(0/-1)", "note": "0 is never the stable charge.", "HSE06": 0.79, "HISS": 0.83, "r²SCAN": 0.72}]}, {"quantity": "the classical barrier to capturing an electron, in eV, where the level is in the gap and the curves give one under 2.5", "methods_and_checks": ["DFT, in supercells of 120 to 224 sites, with the screened hybrid HSE06, r²SCAN with 1/ε∞ of exact exchange (DD-r²SCAN), the middle-range hybrid HISS and plain r²SCAN. Each has its own band edges and its own curves, along the line between the two charges' minima. A small v is a vacancy. These missed their lab check: half of 16 in HSE06 were 0.12 to 2.3 eV where the measured activation energy is under 0.09, so a high one doesn't show that the real capture is slow."], "members": [{"member": "(+3/+2)", "note": "+2 is never the stable charge if another defect of the same atoms counts at +3 and +1. Its own record has further notes. In Sc_Ga–Ga_i(+3), Sc has left its site. In Sc_Ga–Ga_i(+2), Sc has left its site. HSE06's, DD-r²SCAN's, HISS's and r²SCAN's rest on an extended curve.", "HSE06": 0.02, "DD-r²SCAN": 0.0, "HISS": 0.01, "r²SCAN": 0.05}, {"member": "(+2/+1)", "note": "+2 is never the stable charge if another defect of the same atoms counts at +3 and +1. Its own record has further notes. In Sc_Ga–Ga_i(+2), Sc has left its site. In Sc_Ga–Ga_i(+1), Sc has left its site. DD-r²SCAN's rests on an extended curve.", "HSE06": 0.09, "DD-r²SCAN": 0.05, "HISS": 0.07}, {"member": "(0/-1)", "note": "0 is never the stable charge.", "HSE06": 0.05, "DD-r²SCAN": 0.01, "HISS": 0.0}]}, {"quantity": "the classical barrier to capturing a hole, in eV, where the level is in the gap and the curves give one under 2.5", "methods_and_checks": ["DFT, in supercells of 120 to 224 sites, with the screened hybrid HSE06, r²SCAN with 1/ε∞ of exact exchange (DD-r²SCAN), the middle-range hybrid HISS and plain r²SCAN. Each has its own band edges and its own curves, along the line between the two charges' minima. A small v is a vacancy. These missed their lab check: half of 16 in HSE06 were 0.12 to 2.3 eV where the measured activation energy is under 0.09, so a high one doesn't show that the real capture is slow."], "members": [{"member": "(+3/+2)", "note": "+2 is never the stable charge if another defect of the same atoms counts at +3 and +1. Its own record has further notes. In Sc_Ga–Ga_i(+3), Sc has left its site. In Sc_Ga–Ga_i(+2), Sc has left its site."}, {"member": "(+2/+1)", "note": "+2 is never the stable charge if another defect of the same atoms counts at +3 and +1. Its own record has further notes. In Sc_Ga–Ga_i(+2), Sc has left its site. In Sc_Ga–Ga_i(+1), Sc has left its site."}, {"member": "(0/-1)", "note": "0 is never the stable charge. HSE06's is not found, as too few points count."}]}]}